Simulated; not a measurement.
{"fragment": "CH3CNCH2", "formula": "C3H5N", "face": "CoSi₂(110)", "about": "Part of a network of reactions for the thermal atomic layer deposition of CoSi2 on itself. The slab was cut from the crystal at rev-vdW-DF2's lattice (a = 5.349 Å), and is 7.6 Å thick, with its lowest 60% of atoms held and Co and Si outermost. In rev-vdW-DF2 its surface energy is 16% above that of the lowest face that was tried, (111), at chemical potentials midway between those of the film's equilibria with its two neighbouring solids. In rev-vdW-DF2's tests of this slab with Cl, CO and an adatom, a finer k-mesh than the energies' moved an energy of adsorption by up to 0.03 eV (1.8%), a wider cell (where the site was the same) by 0.02 eV (1.3%), and more held layers by 0.03 eV (1.8%), where the percentages are of those energies' mean size.", "method": "Plane-wave PAW DFT. rev-vdW-DF2 made the structures and vibrations, from starts that learned potentials proposed, and r²SCAN+rVV10, optB88-vdW and RPBE are single points on those structures. optB88-vdW is close kin to rev-vdW-DF2, so their agreement shows little, and RPBE has no dispersion, so it binds large fragments too weakly. A star marks what is adsorbed. Each fragment is alone in its cell on a clean face, where a film that grows is crowded and rough. Energies are electronic, with no zero-point energy unless they say so. The slab is Co30Si60, with its lowest 54 atoms held, in a cell of 1.21 nm² by 25 Å, with a dipole correction. Its k-mesh is 2×2 shifted for structures and 3×3 shifted for energies, which are extrapolated from a Gaussian smearing of 0.2 eV. Each energy had a search for lower electronic states. rev-vdW-DF2's also tested for a magnet, and the other methods have spin only where it found one. Free molecules and solids were relaxed in rev-vdW-DF2 too, in cells and meshes of their own, and each method has one cutoff for them and the slab. Atoms count as bonded within 1.22 times the sum of their covalent radii plus 0.1 Å, and hollows of different stacking aren't told apart. Wavenumbers are with the slab held still, so by the reduced mass the stretch of a bond to one of its atoms is too low, by up to about half where that atom is much the lighter.", "search": "The learned potential PET-MAD relaxed 112 starts, which were made by docking it at random sites. It then tried 64 changes to the lowest. Another learned potential relaxed 144 more starts. DFT relaxed 4 of the proposed structures.", "known_errors": ["Against 9 binding energies of H, O and small molecules on Ru, Rh and Ir, derived from measurements, the mean absolute error was 0.33 eV (29% of the mean size) in rev-vdW-DF2, 0.49 (43%) in r²SCAN+rVV10, 0.33 (29%) in optB88-vdW and 0.29 (25%) in RPBE. In rev-vdW-DF2, all of them were too strong. RPBE's error is mostly that of NH₃ and two alkanes, which it binds too weakly or not at all. In rev-vdW-DF2, 7 differences between them of over 0.2 eV (0.61 on average) were 25% off, and 100% had the right sign. So rev-vdW-DF2 missed our pass mark (0.2 eV and 25%, with differences under 50% off and 85% right in sign). Trends between faces are barely tested. No measured case had a halogen, a precursor or a large ligand, or was on Mo or a compound.", "A random 75 early fragments were searched again, about three times as hard and from another seed. In rev-vdW-DF2 that found a state over 0.1 eV lower (3% of a mean formation energy) in 6 of them, by at most 0.8 eV. The larger ones among them had had about 50 to 65 starts on PET-MAD, where later ones have 112."], "formation_energy_eV": {"reaction": "3 CH4(g) + NH3(g) → CH3CNCH2* + 5 H2(g)", "rev-vdW-DF2": 2.6, "r²SCAN+rVV10": 2.88, "optB88-vdW": 2.52, "RPBE": 3.94, "range": "1.42 eV, 48% of their mean size (0.36 eV without RPBE)", "signs": "agree"}, "in_rev-vdW-DF2": {"bonded": "C to 1 Si; N to 1 Si; C to 1 Co", "bonds_to_the_slab_Å": {"C1–Si(s)": [1.99], "N4–Si(s)": [1.79], "C5–Co(s)": [1.92]}, "own_bonds_Å": {"C1–H2": 1.1, "C1–H3": 1.1, "C1–N4": 1.45, "N4–C5": 1.33, "C5–C6": 1.5, "C6–H7": 1.1, "C6–H8": 1.1, "C6–H9": 1.1}, "bader_charge_e": -1.22, "bader_charges_e": {"C1": -0.24, "H2": 0.04, "H3": 0.04, "N4": -1.48, "C5": 0.32, "C6": 0.01, "H7": 0.03, "H8": 0.03, "H9": 0.03}, "work_function_eV": {"clean": 5.09, "with_it": 4.51}, "d_band_centre_of_the_bonded_atoms_when_clean_eV": -1.17, "largest_move_of_a_slab_atom_Å": 0.3, "poses_and_their_eV_above_it_on_the_structures_mesh": [["C to 1 Si; N to 1 Si; C to 1 Co", 0.0], ["C to 1 Co; N to 1 Si; C to 1 Si", 0.26], ["C to 1 Co and 1 Si; N to 1 Si; C to 1 Si", 0.47]], "structure_Å": "C1 0.00 0.00 1.77; H2 0.34 -0.95 2.22; H3 -0.68 0.51 2.46; N4 1.13 0.83 1.38; C5 1.44 2.10 1.63; C6 0.97 2.74 2.90; H7 -0.13 2.76 2.97; H8 1.35 2.15 3.76; H9 1.34 3.77 2.99; Si(s) -0.86 -0.39 0.03; Si(s) 1.99 0.50 -0.16; Co(s) 2.41 2.87 0.16"}, "run_times": ["a search for a fragment's poses with the learned potential PET-MAD (99 atoms): 678 s on 16 vCPUs (AMD EPYC).", "relaxations with a learned potential, and not DFT (99 atoms): 28 s on one shared H100.", "rev-vdW-DF2 relaxation of a slab, 5 runs (90 to 99 atoms): 25 to 250 s each on 16 vCPUs (AMD EPYC, Intel Xeon).", "rev-vdW-DF2 single point on a slab, with a search for lower electronic states, 3 runs (90 to 99 atoms): 59 to 470 s each on 16 vCPUs (AMD EPYC, Intel Xeon).", "r²SCAN+rVV10 single point on a slab, with a search for lower electronic states, 2 runs (90 to 99 atoms): 132 to 205 s each on 16 vCPUs (AMD EPYC).", "optB88-vdW single point on a slab, with a search for lower electronic states, 2 runs (90 to 99 atoms): 38 to 154 s each on 16 vCPUs (AMD EPYC, Intel Xeon).", "RPBE single point on a slab, with a search for lower electronic states, 2 runs (90 to 99 atoms): 38 to 39 s each on 16 vCPUs (AMD EPYC).", "rev-vdW-DF2 force constants of an adsorbate by finite differences in the DFT code, 2 runs (99 atoms): 467 to 743 s each on 16 vCPUs (AMD EPYC, Intel Xeon)."]}